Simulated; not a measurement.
{"formula": "Zr3TeBr7", "space_group": "P3m1", "property": "a calculation that gave no result", "of": {"calculation": "a fit to the energies of spin orders", "settings": {"transition": "Néel"}}, "method": {"name": "a fit to the energies of spin orders, for the crystal as relaxed in r²SCAN+rVV10", "program": "The DFT code for the ground state"}, "notes": ["The remaining notes are on the crystal's structure and ground state.", "Without a U, the gap in r²SCAN+rVV10 of a compound with moments on an open d shell can be several times too narrow.", "r²SCAN+rVV10 can choose the wrong magnetic order, or give one to a crystal that really has none."], "caution": "Some of these results are doubtful; see the notes after them.", "structure": {"cell": {"a": 7.579, "c": 6.681}, "sites": [["Zr", "3d", 0.1488, 0.8512, 0], ["Te", "1a", 0, 0, 0.304], ["Br", "1b", "1/3", "2/3", 0.7669], ["Br", "3d", 0.4987, 0.5013, 0.2181], ["Br", "3d", 0.8313, 0.1687, 0.7501]], "relaxed_in": "r²SCAN+rVV10", "starting_structure": "a calculated one from the Alexandria database"}, "ground_state": {"method": "r²SCAN+rVV10", "program": "dft", "energy_above_hull_meV_per_atom": 3, "magnetic_order": "antiferromagnetic", "kind_of_order_is_decided_in_this_method": false}, "notes_on_the_results": {"notes": ["Those differ slightly, which adds to the error of any difference between the runs, and can by itself fail a check.", "The calculation in r²SCAN+rVV10 gave no ordering temperature. The couplings were to be fitted to the energies of collinear orders. 11 runs were made, in cells of up to 22 atoms, of which 5 are left out, for moments that changed their sizes or directions. The k-meshes have 36 points. The order's distortion, which is averaged out of the structure, is left out of these runs too. It lowers the calculated order, so the model can understate that order's stability and its ordering temperature. That leaves too few to fix the couplings, so there are no values. Spins that turn over or change size with their order don't follow a Heisenberg model.", "The remaining notes are on the crystal's structure and ground state.", "The magnetic order is undecided, since the lowest states are too close to rank with confidence.", "The gap depends on the order: in r²SCAN+rVV10 and on the same k-points, another state, with a net moment of 3.0 μB per formula unit, has a gap that is 0.06 eV narrower.", "In its magnetic order, a distortion shifts atoms by up to 0.01 Å, which is averaged out in the structure that is given."]}, "run_times": {"this_calculation": ["r²SCAN+rVV10 single point, 7 runs (22 atoms, 36 k-points, spin-polarised): 19 to 29 s each on 16 vCPUs (Intel Xeon), summing to 2.8 min.", "r²SCAN+rVV10 single point, 7 runs (22 atoms, 36 k-points, spin-polarised): 3.0 to 24 min each on 16 vCPUs, summing to 60 min.", "Together these used 17 vCPU-hours."]}}